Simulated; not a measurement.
{"formula": "Rb5LiO2Te", "space_group": "P4/mmm", "property": "point defect", "of": {"defect": "interstitial H"}, "method": {"name": "HSE06 supercell at one k-point, with the atoms held where r²SCAN+rVV10 left them after a search in PBEsol, and corrected for its size", "program": "VASP 6.6.1, with our DFT code for the band gap and the permittivities, and pydefect 0.10.1 for the correction", "known_error": "Hydrogen's levels were 0.09 eV from measured ones on average in eight semiconductors."}, "notes": ["Charges from +1 to −1 were calculated, in a supercell of 54 atoms whose images lie 12.3 Å apart. There, at one mean-value k-point, away from Γ, VASP relaxed nine defect structures with PBEsol, and then, with r²SCAN+rVV10, the best at each charge that the defect held. A relaxation stops, often at its first step in the second functional, once it is predicted to gain under 4 meV more in the first or 8 meV in the second, and that gain is counted. One that runs out of steps may have up to 50 meV left. The size correction (after Kumagai and Oba) uses a static permittivity of 7.4 to 7.7 by axis.", "Only its likeliest places were calculated, so a lower one may have been missed. Only the nearest neighbours are listed, so longer bonds may be left out.", "The remaining notes are on the crystal's structure and ground state.", "Without spin–orbit coupling, a narrow gap in r²SCAN+rVV10 of a compound of Sb, Te, Hg or Tl can be too wide as well as too narrow."], "caution": "Some of these results are doubtful; see the notes after them.", "values": {"host_band_gap_eV": 1.95, "stable_charges": [1, 0, -1], "transition_levels": [{"charges": "+1/0", "above_valence_band_eV": 1.85, "below_conduction_band_eV": 0.1, "kind": "shallow donor"}, {"charges": "0/-1", "above_valence_band_eV": 1.92, "below_conduction_band_eV": 0.03}]}, "structure": {"cell": {"a": 5.541, "c": 9.422}, "sites": [["Rb", "1a", 0, 0, 0], ["Rb", "4i", 0, 0.5, 0.2624], ["Li", "1b", 0, 0, 0.5], ["O", "2g", 0, 0, 0.3127], ["Te", "1c", 0.5, 0.5, 0]], "relaxed_in": "r²SCAN+rVV10", "starting_structure": "a calculated one from the Alexandria database"}, "ground_state": {"method": "r²SCAN+rVV10", "program": "our DFT code", "energy_above_hull_meV_per_atom": 41, "magnetic_order": "none"}, "notes_on_the_results": {"notes": ["VASP then ran HSE06 on two of the defect's structures and on the perfect cell, with the atoms held. Those are the states that were stable in r²SCAN or might become so, and the hybrid hasn't tested any other charge. The valence-band top is the perfect cell's highest level, moved by r²SCAN's step from its k-point to the true top, and the gap of 2.0 eV is HSE06's by our DFT code. These values leave out spin–orbit coupling, which hardly changes the ground state's gap.", "As the Fermi level rises through the gap, the defect's charge goes from +1 to 0, then −1. (+1/0) is shallow: no deeper state of its electron was found, and a hydrogen-like model with a calculated band mass of 0.41 free-electron masses binds it by roughly 0.099 eV. (0/−1) lies 1.92 eV above the valence-band top and 0.03 eV below the conduction-band bottom.", "Counting from the valence-band top, the study from r²SCAN+rVV10's energies, in the same gap, has (+1/−1) at 1.70 eV.", "At a charge of +1, it has 1 O at 0.98 Å. At a charge of −1, it has 8 Rb at 3.30 to 3.33 Å and 4 Li at 3.97 Å.", "A shallow level's depth isn't the hybrid's own, since the model takes its mass and permittivity from the study in r²SCAN. The level (0/−1) lies so near the conduction-band bottom that the charge −1 may not be stable."]}, "run_times": {"this_property": ["Our DFT code, r²SCAN single point, 2 runs (9 atoms): 4 s (36 k-points) and 12 s (128 k-points) on 4 vCPUs.", "Our DFT code, r²SCAN single point with band energies, 3 runs (9 atoms): from 4 s (36 k-points, bands at 13 k-points) to 14 s (64 k-points, bands at 4 k-points) on 4 vCPUs, summing to 32 s.", "Our DFT code, HSE06 single point with band energies (9 atoms, 75 k-points, bands at 1 k-point): 70 s on 16 vCPUs (Intel Xeon).", "Our DFT code, r²SCAN DFPT Γ-point phonons, permittivity and Born charges with their ground state (9 atoms, 72 k-points, further k-points of its own for the field's response): 58 s on 16 vCPUs (AMD EPYC).", "pydefect, finite-size charge corrections, 11 runs: 1 to 4 s each on 4 vCPUs (AMD EPYC), summing to 24 s.", "Its runs, timed or not, include those on the perfect crystal, and the semilocal search for the defect's structures."]}}